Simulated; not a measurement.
{"formula": "PdS2", "space_group": "Pbca", "property": "relaxed structure and ground state", "method": {"name": "PBEsol", "program": "VASP 6.6.1", "in_general": "The crystal is relaxed with density functional theory in VASP, a plane-wave PAW code, using PBEsol, a GGA functional, with spin. DFT starts from a learned potential's guess (PET-MAD or PET-OMat) where that lies near the starting structure, and from the starting structure too where the guess goes far. A few collinear magnetic orders are tried wherever a moment survives, and the relaxation keeps the starting symmetry unless such an order lowers it. All this is at 0 K, for perfectly ordered crystals, without zero-point energy, spin–orbit coupling, a Hubbard U or long-range dispersion forces. VASP gives the energies, forces and stresses, and our own optimiser moves the atoms and the cell, with the stress corrected for the finite cutoff."}, "values": {"volume_Å3_per_atom": 18.9, "density_g_per_cm3": 4.99, "formation_energy_eV_per_atom": -0.332, "band_gap_eV": 0.0, "magnetic_order": "none"}, "structure": {"cell": {"a": 5.449, "b": 5.529, "c": 7.528}, "sites": [["Pd", "4a", 0, 0, 0], ["S", "8c", 0.1061, 0.1116, 0.4176]], "relaxed_in": "PBEsol", "starting_structure": "a measured one from the Crystallography Open Database", "before_relaxation": {"space_group": "Pbca", "cell": {"a": 5.46, "b": 5.541, "c": 7.531}, "sites": [["Pd", "4a", 0, 0, 0], ["S", "8c", 0.107, 0.112, 0.425]]}}, "measured": ["Measured at an unlisted temperature: a = 5.460 Å, b = 5.541 Å and c = 7.531 Å (Grønvold and Røst, Acta Crystallographica 10, 329, 1957; COD 2310589). The relaxed volume is 0.5% smaller. In the measured cell, the relaxed fractional coordinates put every atom within 0.06 Å of its measured place."], "notes_on_the_results": {"notes": ["Relaxed PdS₂: space group Pbca, 12 atoms in the primitive cell, 18.90 Å³ per atom, 4.99 g/cm³", "Neighbours: Pd has 6 S (2 at 2.31, 2 at 2.32 and 2 at 3.26 Å) [PdS₄ square, angles 87 to 93°; 4 more S at 3.42 to 3.49 Å]. S has 1 S at 2.10 Å and 3 Pd (1 at 2.31, 1 at 2.32 and 1 at 3.26 Å). The shortest Pd–Pd distance is 3.88 Å.", "The strongest bonds, judged by their lengths, form layers, and the shortest contact between those is Pd–S at 3.26 Å.", "Formation energy: −0.332 eV per atom, from fcc Pd (space group Fm-3m, ferromagnetic in PBEsol, unlike the real metal) and orthorhombic S₈ (space group Fddd).", "Magnetism: no moments survive from a start with parallel spins.", "Band gap (PBEsol): none, or under 0.05 eV, as the valence and conduction bands touch or nearly do. They are at most 0.02 eV apart, and the search goes no further. The density of states at the Fermi level, averaged over about 0.1 eV, is 0.04 per eV per atom."]}, "run_times": {"this_calculation": ["VASP, PBEsol single point, 2 runs (12 atoms): 48 s (24 k-points, spin-polarised, light settings) and 73 s (128 k-points) on 16 vCPUs.", "The learned potential PET-OMat, finite-difference Hessian to precondition DFT's relaxation, 2 runs (12 atoms): 8 to 9 s each on 4 vCPUs (AMD EPYC).", "VASP, PBEsol relaxation, 2 runs (12 atoms): 2.6 min (36 k-points, 6 steps) and 3.1 min (96 k-points, 3 steps) on 16 vCPUs (AMD EPYC).", "VASP, PBEsol single point with band energies (12 atoms, 96 k-points, bands at 474 k-points): 7.4 min on 16 vCPUs (Intel Xeon).", "Together these used 4.1 vCPU-hours."]}}